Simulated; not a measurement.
{"formula": "KAsSe2", "space_group": "Cc", "property": "Bader charges", "method": {"name": "r²SCAN+rVV10, with Bader's analysis of the density", "program": "our DFT code", "known_error": "In our tests on over 100 crystals, our DFT code's and VASP's mean charges of an element differed by 0.01 e in the median, and by about 0.3 e at most, in perchlorates, where our DFT code's match a calculation with all the electrons."}, "notes": ["Sites are numbered by element in the order of the structure's list, and are given only where an element's atoms differ by 0.05 e or more.", "A Bader charge is not an oxidation state: in a salt it's usually smaller, and in an alloy it also counts how the atoms share the space.", "Our own script averages the atoms' charges, and gives any maximum of the density on a bond between two like atoms of a non-metal or metalloid to those atoms.", "The remaining notes are on the crystal's structure and ground state.", "The gap in r²SCAN+rVV10 is typically 20 to 30% too narrow, by our tests."], "structure": {"cell": {"a": 7.725, "b": 10.443, "c": 12.548, "beta": 106.95}, "sites": [["K", "4a", 0, 0.0304, 0], ["K", "4a", 0.205, 0.2778, 0.7652], ["As", "4a", 0.1005, 0.4086, 0.092], ["As", "4a", 0.2771, 0.1775, 0.3233], ["Se", "4a", 0.0565, 0.0242, 0.2613], ["Se", "4a", 0.106, 0.3786, 0.2885], ["Se", "4a", 0.3022, 0.2615, 0.0567], ["Se", "4a", 0.3045, 0.1973, 0.5234]], "relaxed_in": "r²SCAN+rVV10", "starting_structure": "a measured one from the Crystallography Open Database"}, "values": {"mean_charges_e": {"K": 0.81, "As": 0.48, "Se": -0.65}, "charges_of_unlike_sites_e": {"Se1": -0.76, "Se2": -0.52, "Se3": -0.76, "Se4": -0.54}, "mean_basin_volumes_Å3": {"K": 21.4, "As": 25.7, "Se": 36.9}}, "ground_state": {"method": "r²SCAN+rVV10", "program": "our DFT code", "energy_above_hull_meV_per_atom": 0, "magnetic_order": "none"}, "run_times": {"this_property": ["Our DFT code, r²SCAN+rVV10 single point with Bader charges (16 atoms, 75 k-points): 26 s on 16 vCPUs (AMD EPYC)."]}}